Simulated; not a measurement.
{"formula": "GeB3", "space_group": "Imma", "property": "Seebeck coefficient against doping and temperature", "of": {"carriers": "electrons"}, "method": {"name": "Boltzmann equation at a constant relaxation time, on r²SCAN's bands with spin–orbit coupling", "program": "The DFT code and BoltzTraP2 26.3.1", "known_error": "In our only tests with gaps over 1 eV in r²SCAN, on three oxides and TiCoSb, whose gaps reach 2.2 eV, it fell short of all 14 measured coefficients, typically by a third."}, "notes": ["BoltzTraP2 interpolated the bands from 345 k-points that symmetry leaves distinct, and misses further points near the edges by about 2 meV.", "Each mass is that of one parabolic band with as many electrons and the same conductivity or Seebeck coefficient.", "The values without an axis are for grains of all orientations side by side.", "While one sign of carrier conducts, the coefficient depends on how the relaxation time changes with energy, and not on its length. The second set of values has scattering in proportion to the density of states, which in doped crystals missed measurements by more, nearly always falling short, and sometimes had the wrong sign.", "The highest power factor is sought among the dopings of 10¹⁷ to 10²¹ per cm³ that give the coefficient the carriers' own sign, and leave the Fermi level within 0.5 eV of the gap.", "Doping only moves the Fermi level in the static crystal's bands, which is crude at 10²¹ per cm³. Phonon drag and polarons are left out, and whether the crystal can be so doped or so heated isn't calculated.", "The remaining notes are on the crystal's structure and ground state.", "The gap in r²SCAN is typically 20 to 30% too narrow, by our tests."], "caution": "Some of these results are doubtful; see the notes after them.", "structure": {"cell": {"a": 8.471, "b": 12.801, "c": 6.273}, "sites": [["Ge", "8h", 0, 0.1521, 0.0037], ["Ge", "8i", 0.2262, 0.25, 0.5595], ["B", "8h", 0, 0.0673, 0.7254], ["B", "8h", 0, 0.072, 0.2803], ["B", "16j", 0.1086, 0.1099, 0.5031], ["B", "16j", 0.1749, 0.0015, 0.3449]], "relaxed_in": "r²SCAN", "starting_structure": "a guess, made by putting other elements into another crystal's structure, and relaxing or resizing it with learned potentials"}, "values": {"net_doping_per_cm3": [1e+18, 1e+19, 1e+20, 1e+21], "seebeck_coefficient_microvolt_per_K": {"300 K": [-543, -346, -160, -31], "600 K": [-621, -423, -228, -61], "900 K": [-663, -465, -268, -89]}, "seebeck_coefficient_with_scattering_by_density_of_states_microvolt_per_K": {"300 K": [-494, -299, -125, -26], "600 K": [-588, -390, -200, -44], "900 K": [-634, -436, -242, -61]}, "seebeck_coefficient_by_axis_microvolt_per_K": {"a": {"300 K": [-591, -393, -198, -37], "600 K": [-656, -458, -259, -74], "900 K": [-693, -494, -296, -109]}, "b": {"300 K": [-527, -330, -143, -21], "600 K": [-600, -402, -207, -43], "900 K": [-639, -441, -244, -66]}, "c": {"300 K": [-557, -360, -172, -36], "600 K": [-636, -438, -242, -70], "900 K": [-677, -479, -282, -96]}}, "conductivity_over_relaxation_time_1e18_per_ohm_m_s": {"300 K": [0.046, 0.45, 4.3, 32], "600 K": [0.04, 0.4, 3.9, 31], "900 K": [0.036, 0.36, 3.5, 29]}, "conductivity_over_relaxation_time_by_axis_1e18_per_ohm_m_s": {"a": {"300 K": [0.017, 0.17, 2.0, 24], "600 K": [0.021, 0.21, 2.2, 23], "900 K": [0.022, 0.22, 2.2, 23]}, "b": {"300 K": [0.081, 0.8, 7.1, 35], "600 K": [0.061, 0.61, 5.7, 34], "900 K": [0.05, 0.49, 4.7, 31]}, "c": {"300 K": [0.039, 0.39, 3.9, 36], "600 K": [0.038, 0.38, 3.8, 35], "900 K": [0.037, 0.37, 3.6, 34]}}, "undoped_seebeck_coefficient_microvolt_per_K": {"900 K": -394}, "undoped_seebeck_coefficient_with_scattering_by_density_of_states_microvolt_per_K": {"900 K": -884}, "undoped_seebeck_coefficient_by_axis_microvolt_per_K": {"a": {"900 K": -234}, "b": {"900 K": -860}, "c": {"900 K": -82}}, "undoped_conductivity_over_relaxation_time_1e18_per_ohm_m_s": {"900 K": 0.00014}, "undoped_conductivity_over_relaxation_time_by_axis_1e18_per_ohm_m_s": {"a": {"900 K": 9.8e-05}, "b": {"900 K": 0.00016}, "c": {"900 K": 0.00018}}, "undoped_carriers_of_each_sign_per_cm3": {"900 K": 2800000000000000.0}, "fermi_level_above_the_conduction_band_bottom_eV": {"300 K": [-0.1, -0.04, 0.03, 0.24], "600 K": [-0.26, -0.14, -0.01, 0.23], "900 K": [-0.43, -0.25, -0.06, 0.22]}, "conductivity_mass_in_electron_masses": {"300 K": [0.62, 0.62, 0.65, 0.89], "600 K": [0.71, 0.71, 0.73, 0.92], "900 K": [0.78, 0.78, 0.8, 0.97]}, "seebeck_mass_in_electron_masses": {"300 K": [1.5, 1.5, 1.4, 1.0], "600 K": [1.3, 1.3, 1.3, 1.0], "900 K": [1.2, 1.2, 1.2, 1.0]}, "highest_power_factor_over_relaxation_time_1e10_W_per_m_K2_s": {"300 K": 11, "600 K": 22, "900 K": 32}, "doping_at_that_power_factor_per_cm3": {"300 K": 1e+20, "600 K": 2e+20, "900 K": 3e+20}, "seebeck_coefficient_at_that_power_factor_microvolt_per_K": {"300 K": -154, "600 K": -169, "900 K": -173}, "gap_of_these_bands_eV": 1.87}, "ground_state": {"method": "r²SCAN", "program": "dft", "energy_above_hull_meV_per_atom": 0, "magnetic_order": "none"}, "notes_on_the_results": {"notes": ["The bands have a gap of 1.87 eV, against a gap of 1.87 eV without spin–orbit coupling.", "Within 0.3 eV of their bottom, the conduction bands have minima at a point near k = (0, 0.42, 0) (2 valleys) and at the zone-boundary point k = (0, 1, 0) (one valley, 0.26 eV higher). Here k is in the reciprocal axes of the conventional cell. Valleys with a barrier of under 15 meV between them count as one.", "The undoped values hang on the gap, and the coefficient above all on the assumption that electrons and holes have the same relaxation time. At 900 K they hold only for a perfect crystal, since a real one's defects can outnumber so few carriers. At 900 K the coefficient can be tens of μV/K off, since the sums count no state over 18 kT from the Fermi level. At 300 and 600 K the gap is too wide for the sums to give them."]}, "run_times": {"this_property": ["r²SCAN+SOC single point with band energies, 3 runs (32 atoms, 32 k-points): from 23 s (bands at 30 k-points) to 94 s (bands at 190 k-points) on 16 vCPUs (AMD EPYC), summing to 3.4 min.", "BoltzTraP2, band interpolation and Boltzmann transport (32 atoms, 14 bands, 345 irreducible k-points): 6 s on 4 vCPUs (AMD EPYC).", "BoltzTraP2, band interpolation and search for valleys (32 atoms, 14 bands, 345 irreducible k-points): 3 s on 4 vCPUs (AMD EPYC).", "Together these used 55 vCPU-minutes."]}}